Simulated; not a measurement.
{"formula": "PdCu14Ge", "space_group": "Amm2", "property": "plasma frequency and Fermi velocity", "method": {"name": "r²SCAN", "program": "The DFT code and BoltzTraP2 26.3.1", "known_error": "In our tests on 28 metals, its plasma frequencies missed the measured ones by 13% in the median and were mostly too high, most of all in the magnets Fe and FeSn, at 1.7 and 2.6 times the measured."}, "notes": ["BoltzTraP2 interpolated the bands from 9996 irreducible k-points. The sums over the Fermi surface are at 300 K, without spin–orbit coupling. The plasma frequency is Drude's, unscreened. All electrons are taken to have one mean free path λ, which isn't calculated. Correlations that make electrons heavier are left out."], "structure": {"cell": {"a": 8.404, "b": 5.087, "c": 8.915}, "sites": [["Pd", "2a", 0, 0, 0], ["Cu", "2b", 0.5, 0, 0.173], ["Cu", "2b", 0.5, 0, 0.6712], ["Cu", "4c", 0.2514, 0, 0.3357], ["Cu", "4c", 0.2583, 0, 0.8352], ["Cu", "4d", 0, 0.2501, 0.2503], ["Cu", "4e", 0.5, 0.2478, 0.4216], ["Cu", "8f", 0.2576, 0.2494, 0.5882], ["Ge", "2a", 0, 0, 0.5011]], "relaxed_in": "r²SCAN", "starting_structure": "a calculated one from the Alexandria database"}, "values": {"plasma_frequency_eV": 5.6, "rms_fermi_velocity_1e5_m_per_s": 6.69, "resistivity_times_mean_free_path_1e-16_ohm_m2": 11.2, "lowest_plasma_frequency_eV": 5.58, "highest_plasma_frequency_eV": 5.64, "resistivity_times_mean_free_path_along_best_axis_1e-16_ohm_m2": 11.0, "resistivity_times_mean_free_path_along_worst_axis_1e-16_ohm_m2": 11.5}, "ground_state": {"method": "r²SCAN", "program": "dft", "energy_above_hull_meV_per_atom": 29, "magnetic_order": "none"}, "notes_on_the_results": {"notes": ["The plasma frequency is 5.64 eV along c, 5.59 along a and 5.58 along b, with a root mean square of 5.60. On their own k-mesh, these sums have 0.32 states per eV and atom at the Fermi level.", "The resistivity times λ is 11.0 × 10⁻¹⁶ Ω m² along a, 11.1 along c and 11.5 along b, with a harmonic mean of 11.2."]}, "run_times": {"this_property": ["r²SCAN single point with band energies, 37 runs (16 atoms, 256 k-points): from 33 s (bands at 78 k-points) to 2.7 min (bands at 526 k-points) on 16 vCPUs, summing to 60 min.", "BoltzTraP2, band interpolation and Boltzmann transport, 4 runs (16 atoms, 7 bands): from 7 s (78 irreducible k-points) to 16 s (1,328 irreducible k-points) on 4 vCPUs (AMD EPYC), summing to 42 s.", "BoltzTraP2, band interpolation and Boltzmann transport, 2 runs (16 atoms, 7 bands): 36 s (3,376 irreducible k-points) and 6.2 min (9,996 irreducible k-points) on 32 vCPUs.", "Together these used 20 vCPU-hours."]}}